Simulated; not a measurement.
{"fragment": "HI", "formula": "HI", "face": "IrSi(011)", "about": "Part of a network of reactions for the thermal atomic layer deposition of IrSi on itself. The slab was cut from the crystal at rev-vdW-DF2's lattice (a = 5.556, b = 3.295, c = 6.265 Å), and is 7.4 Å thick, with its lowest 50% of atoms held and Si outermost. In rev-vdW-DF2 it had the lowest surface energy, by only 1 to 3%, of 38 endings of 9 low-index faces that aren't polar, each in its smallest cell, at chemical potentials midway between those of the film's equilibria with its two neighbouring solids. In rev-vdW-DF2's tests of this slab with Cl, CO and an adatom, a finer k-mesh than the energies' moved an energy of adsorption by up to 0.03 eV (1.6%), and more held layers by 0.07 eV (4.1%), where the percentages are of those energies' mean size.", "method": "Plane-wave PAW DFT. rev-vdW-DF2 made the structures and vibrations, from starts that learned potentials proposed, and r²SCAN+rVV10, optB88-vdW and RPBE are single points on those structures. optB88-vdW is close kin to rev-vdW-DF2, so their agreement shows little, and RPBE has no dispersion, so it binds large fragments too weakly. A star marks what is adsorbed. Each fragment is alone in its cell on a clean face, where a film that grows is crowded and rough. Energies are electronic, with no zero-point energy unless they say so. The slab is Ir48Si48, with its lowest 48 atoms held, in a cell of 1.57 nm² by 25 Å, with a dipole correction. Its k-mesh is 2×2 shifted for structures and 2×2 shifted for energies, which are extrapolated from a Gaussian smearing of 0.2 eV. Each energy had a search for lower electronic states. rev-vdW-DF2's also tested for a magnet, and the other methods have spin only where it found one. Free molecules and solids were relaxed in rev-vdW-DF2 too, in cells and meshes of their own, and each method has one cutoff for them and the slab. Atoms count as bonded within 1.22 times the sum of their covalent radii plus 0.1 Å, and hollows of different stacking aren't told apart. Wavenumbers are with the slab held still, so by the reduced mass the stretch of a bond to one of its atoms is too low, by up to about half where that atom is much the lighter.", "search": "The learned potential PET-MAD relaxed 32 starts, which were made by docking it at random sites. It then tried 16 changes to the lowest. Another learned potential relaxed 48 more starts. DFT relaxed 6 of the proposed structures.", "known_errors": ["Against 9 binding energies of H, O and small molecules on Ru, Rh and Ir, derived from measurements, the mean absolute error was 0.33 eV (29% of the mean size) in rev-vdW-DF2, 0.49 (43%) in r²SCAN+rVV10, 0.33 (29%) in optB88-vdW and 0.29 (25%) in RPBE. In rev-vdW-DF2, all of them were too strong. RPBE's error is mostly that of NH₃ and two alkanes, which it binds too weakly or not at all. In rev-vdW-DF2, 7 differences between them of over 0.2 eV (0.61 on average) were 25% off, and 100% had the right sign. So rev-vdW-DF2 missed our pass mark (0.2 eV and 25%, with differences under 50% off and 85% right in sign). Trends between faces are barely tested. No measured case had a halogen, a precursor or a large ligand, or was on Mo or a compound.", "A random 75 early fragments were searched again, about three times as hard and from another seed. In rev-vdW-DF2 that found a state over 0.1 eV lower (3% of a mean formation energy) in 6 of them, by at most 0.8 eV. The larger ones among them had had about 50 to 65 starts on PET-MAD, where later ones have 112."], "first_starts_that_became_something_else_on_PET-MAD": {"H* + I*": 24}, "adsorption_energy_eV": {"reaction": "HI(g) → HI*", "rev-vdW-DF2": -0.43, "r²SCAN+rVV10": -0.48, "optB88-vdW": -0.44, "RPBE": 0.12, "range": "0.60 eV, 163% of their mean size (0.05 eV without RPBE)", "signs": "differ, but only by RPBE's"}, "desorption": {"about": "Whole, by detailed balance with an ideal gas, assuming that every collision sticks with no barrier, on 15 sites a nm². It may react sooner. The adsorbate's atoms vibrate harmonically on a rigid slab, with imaginary modes and those under 50 cm⁻¹ raised to that, which understates the entropy of what is loosely bound.", "°C": [200, 300, 400], "rev-vdW-DF2_zero_point_change_on_adsorbing_eV": 0.03, "free_energy_of_adsorption_at_10_Pa_eV": {"rev-vdW-DF2": [0.63, 0.84, 1.06], "r²SCAN+rVV10": [0.58, 0.8, 1.01], "optB88-vdW": [0.62, 0.83, 1.04]}, "log10_rate_constant_per_s": {"rev-vdW-DF2": [10.6, 11.2, 11.7], "r²SCAN+rVV10": [10.1, 10.8, 11.3], "optB88-vdW": [10.5, 11.1, 11.6], "range": [0.5, 0.4, 0.4]}, "unbound_at_this_structure_or_too_weakly_bound_for_a_rate_in": ["RPBE"]}, "in_rev-vdW-DF2": {"bonded": "I to 1 Ir", "bonds_to_the_slab_Å": {"I1–Ir(s)": [2.96]}, "own_bonds_Å": {"I1–H2": 1.67}, "bader_charge_e": 0.08, "bader_charges_e": {"I1": 0.16, "H2": -0.09}, "work_function_eV": {"clean": 4.95, "with_it": 4.71}, "d_band_centre_of_the_bonded_atoms_when_clean_eV": -2.14, "largest_move_of_a_slab_atom_Å": 0.14, "wavenumbers_cm-1": "30 40 57 242 337 1961", "structure_Å": "I1 0.00 0.00 2.23; H2 0.84 -0.88 3.37; Ir(s) 1.13 -0.45 -0.47"}, "doubts": ["Some of these results are doubtful; see the notes after them."], "notes_on_the_results": {"doubts": ["In DFT 3 of its 6 starts didn't stay whole, and the lowest of those became H* + I*, so this minimum may be a high and short-lived one, whose energy is no guide to how strongly the face binds it."]}, "run_times": ["a search for a fragment's poses with the learned potential PET-MAD (98 atoms): 274 s on 16 vCPUs (Intel Xeon).", "relaxations with a learned potential, and not DFT (98 atoms): 6 s on one shared H100.", "rev-vdW-DF2 relaxation of a slab, 7 runs (96 to 98 atoms): 55 to 586 s each on 16 vCPUs (AMD EPYC, Intel Xeon).", "rev-vdW-DF2 single point on a slab, with a search for lower electronic states, 3 runs (96 to 98 atoms): 29 to 266 s each on 16 vCPUs (AMD EPYC).", "r²SCAN+rVV10 single point on a slab, with a search for lower electronic states, 2 runs (96 to 98 atoms): 116 to 118 s each on 16 vCPUs (AMD EPYC).", "optB88-vdW single point on a slab, with a search for lower electronic states, 2 runs (96 to 98 atoms): 31 to 96 s each on 16 vCPUs (AMD EPYC, Intel Xeon).", "RPBE single point on a slab, with a search for lower electronic states, 2 runs (96 to 98 atoms): 21 to 28 s each on 16 vCPUs (AMD EPYC).", "rev-vdW-DF2 force constants of an adsorbate by finite differences in the DFT code (98 atoms): 275 s on 16 vCPUs (AMD EPYC)."]}